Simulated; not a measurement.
{"formula": "Ba2Y2O5", "space_group": "C2/m", "property": "elastic stiffness", "method": {"name": "r²SCAN, from the stresses under strains of about 1% with the atoms relaxed, at 0 K", "program": "dft", "known_error": "In our tests of r²SCAN on semiconductors and insulators without moments, the bulk modulus was typically 6% from the measured one (167 crystals), and the shear modulus 4%, mostly too high (57)."}, "notes": ["The constants are the independent ones, in Voigt's notation, with x along a and y in the plane of a and b.", "The first three moduli are a polycrystal's, as Hill's means of Reuss's and Voigt's bounds, and they give the sound speeds and the Debye temperature. The hydrostatic bulk modulus is a single crystal's, in the limit of zero pressure. The minimum conductivity is Cahill's estimate of what vibrations alone would carry in the same solid fully disordered, at high temperature, and isn't the crystal's.", "An elastically stable crystal can still have unstable vibrations.", "The remaining notes are on the crystal's structure and ground state.", "The gap in r²SCAN is typically 20 to 30% too narrow, by our tests."], "caution": "The crystal's structure or ground state is in some doubt; see the notes after the results.", "values": {"bulk_modulus_GPa": 107, "shear_modulus_GPa": 44.1, "young_modulus_GPa": 116, "poisson_ratio": 0.32, "elastically_stable": true, "elastic_constants_GPa": {"C11": 162, "C12": 82.5, "C13": 68.9, "C22": 170, "C23": 104, "C33": 140, "C44": 58.7, "C55": 56.0, "C66": 50.7, "C15": -3.5, "C25": 2.4, "C35": 19.6, "C46": 11.0}, "density_g_per_cm3": 5.66, "hydrostatic_bulk_modulus_GPa": 106, "bulk_modulus_bounds_GPa": [106, 109], "shear_modulus_bounds_GPa": [40.7, 47.5], "universal_anisotropy_index": 0.88, "bulk_over_shear_modulus": 2.44, "young_moduli_along_x_y_z_GPa": [116, 83.0, 66.5], "linear_compressibilities_along_x_y_z_per_TPa": [3.46, 1.39, 4.63], "longitudinal_sound_speed_km_per_s": 5.42, "transverse_sound_speed_km_per_s": 2.79, "mean_sound_speed_km_per_s": 3.13, "debye_temperature_K": 359, "minimum_lattice_thermal_conductivity_W_per_m_K": 0.91}, "structure": {"cell": {"a": 12.346, "b": 4.299, "c": 7.082, "beta": 123.71}, "sites": [["Ba", "4i", 0.3702, 0, 0.0214], ["Y", "4i", 0.1125, 0, 0.4132], ["O", "2a", 0, 0, 0], ["O", "4i", 0.1133, 0, 0.7265], ["O", "4i", 0.3442, 0, 0.6188]], "relaxed_in": "r²SCAN", "starting_structure": "a calculated one from the Alexandria database"}, "ground_state": {"method": "r²SCAN", "program": "dft", "energy_above_hull_meV_per_atom": 56, "magnetic_order": "none"}, "notes_on_the_results": {"notes": ["The remaining notes are on the crystal's structure and ground state.", "Another structure of this formula, one built by analogy in space group Pbam, lies 5 meV per atom below the crystal."]}, "run_times": {"this_property": ["r²SCAN relaxation in a fixed cell for the elastic constants, 8 runs (9 atoms, 135 k-points): from 6 s (4 steps) to 13 s (5 steps) on 16 vCPUs (AMD EPYC), summing to 70 s."]}}